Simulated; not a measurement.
{"formula": "BaAgAs", "space_group": "P-6m2", "property": "effective masses", "method": {"name": "r²SCAN+rVV10 without spin–orbit coupling or phonons, as the bare bands' conductivity masses, averaged over each edge's carriers at 300 K", "program": "The DFT code and BoltzTraP2 26.3.1"}, "notes": ["A carrier's mass is the harmonic mean over directions.", "The distance to the next band is the least at one k-point, among the states within 0.1 eV of the edge.", "Spin–orbit coupling splits a degenerate valence top, and can make the holes' density-of-states mass lighter."], "caution": "Some of these results are doubtful; see the notes after them.", "structure": {"cell": {"a": 4.594, "c": 13.46}, "sites": [["Ba", "1a", 0, 0, 0], ["Ba", "2g", 0, 0, 0.3342], ["Ag", "1d", "1/3", "2/3", 0.5], ["Ag", "2i", "2/3", "1/3", 0.1669], ["As", "1f", "2/3", "1/3", 0.5], ["As", "2h", "1/3", "2/3", 0.1696]], "relaxed_in": "r²SCAN+rVV10", "starting_structure": "a calculated one from the Alexandria database"}, "values": {"electron_mass_mₑ": 0.067, "electron_masses_by_direction_mₑ": {"in the ab plane": 0.048, "along c": 0.35}, "electron_density_of_states_mass_mₑ": 0.083, "effective_density_of_conduction_states_at_300_K_per_cm3": 6e+17, "conduction_bottom_at": "Γ", "distance_to_the_next_conduction_band_eV": 0.6, "hole_mass_mₑ": 0.21, "hole_masses_by_direction_mₑ": {"in the ab plane": 0.15, "along c": 0.86}, "hole_density_of_states_mass_mₑ": 0.41, "effective_density_of_valence_states_at_300_K_per_cm3": 6.5e+18, "valence_top_at": "A", "distance_to_the_next_valence_band_eV": 0.0}, "ground_state": {"method": "r²SCAN+rVV10", "program": "dft", "energy_above_hull_meV_per_atom": 9, "magnetic_order": "none"}, "notes_on_the_results": {"notes": ["Two bands meet at the valence top, to within 5 meV.", "The gap of these bands, 0.20 eV, is well under HSE06's with spin–orbit coupling, 0.45, so a light band's mass is probably too light.", "The remaining notes are on the crystal's structure and ground state.", "The crystal lies 9 meV per atom above another structure of this formula, a measured one (COD 7209304) in space group P6_3/mmc.", "In r²SCAN+rVV10, a gap as narrow as this crystal's is often half the real one, or less."], "on_the_method": {"known_error": "These bands' gap is far from HSE06's, which our tests don't cover, and a light band's mass can then be off by a factor of two or more."}}, "run_times": {"this_property": ["r²SCAN+rVV10 single point with band energies, 2 runs (9 atoms, 147 k-points): 14 s (bands at 24 k-points) and 22 s (bands at 55 k-points) on 4 vCPUs (AMD EPYC).", "r²SCAN+rVV10 single point with band energies, 4 runs (9 atoms, 147 k-points): from 10 s (bands at 64 k-points) to 20 s (bands at 320 k-points) on 16 vCPUs (AMD EPYC), summing to 60 s.", "BoltzTraP2, band interpolation and Boltzmann transport (9 atoms, 7 bands, 188 irreducible k-points): 10 s on 4 vCPUs (Intel Xeon).", "Together these used 19 vCPU-minutes."]}}